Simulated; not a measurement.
{"step": "MoO2Cl2* → MoOCl2* + O*", "covered_by": "NH*, 12 in the cell, or 10.7 a nm²", "face": "Mo(110)", "about": "Part of a network of reactions for the thermal atomic layer deposition of Mo on itself. The slab was cut from the crystal at rev-vdW-DF2's lattice (a = 3.149 Å), and is 6.7 Å thick, with its lowest 50% of atoms held. In rev-vdW-DF2's tests of this slab with Cl, CO and an adatom, a finer k-mesh than the energies' moved an energy of adsorption by up to 0.03 eV (1.5%), a wider cell (where the site was the same) by 0.02 eV (0.8%), and more held layers by 0.02 eV (0.9%), where the percentages are of those energies' mean size. ", "method": "Plane-wave PAW DFT in our DFT code. rev-vdW-DF2 made the structures and vibrations, from starts that learned potentials proposed, and r²SCAN+rVV10, optB88-vdW and RPBE are single points on those structures. optB88-vdW is close kin to rev-vdW-DF2, so their agreement shows little. RPBE has no dispersion, so it binds large fragments too weakly, to the slab and to each other. A star marks what is adsorbed. Energies are electronic, with no zero-point energy unless they say so. PET-MAD ran with D3 dispersion. The slab is Mo64, with its lowest 32 atoms held, in a cell of 1.12 nm² by 25 Å, with a dipole correction. Its k-mesh is 2×2 shifted for structures and 3×3 for energies, which are extrapolated from a Gaussian smearing of 0.2 eV. Each energy had a search for lower electronic states. rev-vdW-DF2's also tested for a magnet, and the other methods have spin only where it found one. In a bond or a structure the slab's atoms are marked (s) and the layer's (l), and z is from the slab's highest atom under the layer alone. Atoms count as bonded within 1.22 times the sum of their covalent radii plus 0.1 Å, and hollows of different stacking aren't told apart. Wavenumbers are with the slab held still, so by the reduced mass the stretch of a bond to one of its atoms is too low, by up to about half where that atom is much the lighter. The layer is held still too, so the stretch of a heavy atom's bond to one of its light atoms can be several times too low. The layer's copies are spectators, and whatever the equation names is added to them. Every structure has that same count, which stay whole on the slab but are arranged anew, and its energy is taken against the layer alone, as its own search arranged it, which needn't be the lowest way. What is added can squeeze the spectators into the rest of a small cell, which can cost more than on a wide face at this coverage. Only a metal atom that is added, bare or in a complex, may bond to spectators, and not if one of its ligands is their like. Any other bond to one counts as another species, and so as another step. Whether such a layer would form, or last at a process's temperature, isn't tested here. Each reactant and product is at its lowest found, in a cell of its own with the whole layer. But MoO2Cl2* was sought by landing the free molecule, so a lower form may lie behind a barrier. A path may pass through such a form, and the values still count from the given one.", "the_layer_alone_in_rev-vdW-DF2": {"copies_by_their_bonds": {"N to 3 Mo": 8, "N to 4 Mo": 4}}, "search": "The learned potential PET-MAD began 18 scans and 40 guesses with the bonds half made, tried tops in 80 further arrangements of the spectators, and refined the lowest. DFT tried 3 of its lowest paths, and a lower one may exist. Moves between sites, of the spectators too, are taken to be faster than the step.", "known_errors": ["Against 15 barriers of small molecules on Ru, Rh, Ir and NiAl, derived from measurements (three are those of functionals that match molecular beams, one of them RPBE), the mean absolute error was 0.41 eV (46% of the mean size) in rev-vdW-DF2, 0.50 (55%) in r²SCAN+rVV10, 0.35 (39%) in optB88-vdW and 0.16 (18%) in RPBE. On average rev-vdW-DF2 put the 7 from the gas 0.56 eV (77%) too low, the 5 splittings on the surface 0.29 eV (31%) too low and the 3 recombinations 0.28 eV (22%) too high. In rev-vdW-DF2, 29 differences between them of over 0.2 eV (0.87 on average) were 58% off, and 86% had the right sign. So rev-vdW-DF2 missed our pass mark (0.2 eV and 25%, with differences under 50% off and 85% right in sign). RPBE met it. Trends between faces are barely tested. No measured case had a halogen, a precursor or a large ligand, or was on Mo or a silicide.", "In all 26 whole reactions that were checked against tabulated enthalpies (of metal halides, carbonyls and RuO₄), all four methods put the way from the gaseous precursor to the film too far uphill, by a mean 1.6 to 1.9 eV a molecule (47% to 57% of the mean size). Their spread doesn't show this error, and how it's shared among the steps is unknown.", "That check is of clean faces. Among spectators only two values were checked, water's binding among O on Ru and CO's barrier to burning among O on Rh (with 0.44 of a layer, against the measured 0.5), and the mean absolute error was 0.18 eV (20% of the mean size) in rev-vdW-DF2, 0.33 (37%) in r²SCAN+rVV10, 0.18 (21%) in optB88-vdW and 0.27 (30%) in RPBE. These are too few for a pass.", "A lower arrangement may exist. A fragment that is no step's reactant has seldom had such a start.", "Of 161 random states and tops on covered faces, a search twice as long from another seed found one lower by over 0.1 eV for 29 (18%), by 1.12 eV at most, and only a higher one for 25. It found one for 1 of the 2 that had none.", "In 14 random cases with no spin in the narrower cells, VASP's r²SCAN+rVV10 gave the saddles' heights over their two ends within 0.008 eV of this program's on average (1.0% of their mean size), and 0.04 eV at worst."], "outcome": "The top is a saddle that was converged on DFT's forces, with a negative curvature along its mode. DFT relaxations from its two sides gave the structures before and after it. Those could stop at 0.05 eV/Å, so either may be a shelf and no true minimum.", "top_above_the_reactants_eV": {"covered": {"rev-vdW-DF2": 0.99, "r²SCAN+rVV10": 0.91, "optB88-vdW": 0.94, "RPBE": 0.82, "range": "0.17 eV, 19% of their mean size (0.08 eV without RPBE)"}, "clean": {"rev-vdW-DF2": 0.29, "r²SCAN+rVV10": 0.36, "optB88-vdW": 0.23, "RPBE": 0.07}}, "top_above_the_free_molecule_eV": {"covered": {"rev-vdW-DF2": -1.74, "r²SCAN+rVV10": -2.25, "optB88-vdW": -1.79, "RPBE": 0.37, "range": "2.62 eV, 170% of their mean size (0.51 eV without RPBE)", "signs": "differ, but only by RPBE's"}, "clean": {"rev-vdW-DF2": -4.7, "r²SCAN+rVV10": -5.21, "optB88-vdW": -4.72, "RPBE": -2.8}}, "rise_of_the_top_from_the_clean_face_eV": {"rev-vdW-DF2": 2.96, "r²SCAN+rVV10": 2.96, "optB88-vdW": 2.93, "RPBE": 3.18, "range": "0.25 eV, 8% of their mean size (0.03 eV without RPBE)", "signs": "agree"}, "entrance": "PET-MAD pressed the molecule through the layer onto the slab and lifted it off in several ways, and DFT relaxed only the highest point of the lowest one or two, with the height of its centre held and springs that keep its bonds from stretching far, which can raise it. A point whose layer then moved by over 0.8 Å is passed over, so the easiest way in may be lower. It lay 2.8 Å from the slab, and at -0.85 eV against the free molecule in rev-vdW-DF2. So no clear barrier over the gas was seen, but the potential may hide one further in. In rev-vdW-DF2 it takes 0.6 eV/Å to hold it there, so it's on a steep slope, and the top lies elsewhere. The layer moved by up to 0.5 Å in that relaxation, so a point further in may lie higher.", "rates": {"about": "By transition-state theory, at kT/h over the highest in free energy of the top and the two sides, with no tunnelling, diffusion or count of equivalent paths. Where two fragments meet, a constant is per site, and is to be multiplied by both coverages. The adsorbate's atoms vibrate harmonically on a rigid slab, with imaginary modes and those under 50 cm⁻¹ raised to that, which understates the entropy of what is loosely bound. They leave out the layer's own vibrations and the entropy of its arrangements. The products apart have no energy here, so no rise to them is counted.", "°C": [200, 300, 400], "forward": {"rev-vdW-DF2_zero_point_change_to_the_top_eV": -0.03, "rev-vdW-DF2_prefactor_over_the_top_at_300_°C_per_s": "1.3e+13", "log10_rate_constant_per_s": {"rev-vdW-DF2": [2.9, 4.7, 6.0], "r²SCAN+rVV10": [3.6, 5.3, 6.5], "optB88-vdW": [3.3, 5.1, 6.3], "RPBE": [4.7, 6.2, 7.2], "range": [1.8, 1.5, 1.2], "range_without_RPBE": [0.7, 0.6, 0.5]}}, "from_the_gas": {"about": "Of an ideal gas that is trapped at every collision, and then either leaves or takes this step, on 15 sites a nm². It assumes a free way to where the path begins, which may be a ready hole in the layer, so the real chance may be orders of magnitude lower.", "collisions_per_site_and_s_at_10_Pa": [5700.0, 5200.0, 4800.0], "log10_chance_per_collision_if_the_way_in_is_free": {"rev-vdW-DF2": [0.0, 0.0, 0.0], "r²SCAN+rVV10": [0.0, 0.0, 0.0], "optB88-vdW": [0.0, 0.0, 0.0], "RPBE": [-9.7, -8.9, -8.3], "range": [9.7, 8.9, 8.3], "range_without_RPBE": [0.0, 0.0, 0.0]}}}, "in_rev-vdW-DF2": {"apart": {"MoO2Cl2*": "Mo to 4 Mo; O to 3 Mo (×2)"}, "along_the_path": {"before": {"eV_against_the_top_on_the_structures_mesh": -0.93, "parting_Mo1–O4_Å": 2.12, "bonded": "Mo to 4 Mo; O to 3 Mo (×2)"}, "top": {"eV_against_the_top_on_the_structures_mesh": 0.0, "parting_Mo1–O4_Å": 3.06, "bonded": "Mo to 4 Mo; O to 3 Mo (×2)"}, "after": {"eV_against_the_top_on_the_structures_mesh": -0.68, "parting_Mo1–O4_Å": 3.35, "bonded": "Mo to 3 Mo; O to 3 Mo (×2); Mo to a spectator's N"}}, "at_the_top": {"bonds_to_the_slab_Å": {"Mo1–Mo(s)": [2.5, 2.75, 3.07, 3.45], "O4–Mo(s)": [2.04, 2.06, 2.07], "O5–Mo(s)": [2.08, 2.12, 2.22]}, "own_bonds_Å": {"Mo1–Cl2": 2.37, "Mo1–Cl3": 2.38, "Mo1–O5": 2.04}, "bader_charge_e": -2.15, "bader_charges_e": {"Mo1": 1.17, "Cl2": -0.59, "Cl3": -0.6, "O4": -1.04, "O5": -1.08}, "work_function_eV": {"the_layer_alone": 2.9, "with_it": 4.35}, "moment_of_the_cell_μB": 0.94, "wavenumbers_cm-1": "88i 62 72 76 97 137 140 280 296 310 341 420 445 496 523", "to_the_nearest_spectators_Å": ["Cl2–H(l) 2.35", "Cl2–H(l) 2.48", "O4–N(l) 2.70"], "structure_Å": "Mo1 0.00 0.00 2.04; Cl2 -0.39 -1.70 3.65; Cl3 1.42 1.31 3.44; O4 -2.89 -0.51 1.19; O5 -0.95 1.64 1.27; Mo(s) 0.26 0.93 -0.27; Mo(s) 1.04 -1.62 0.07; Mo(s) -2.52 1.10 -0.05; Mo(s) -1.64 -1.46 -0.11; Mo(s) -4.36 -1.17 -0.12; Mo(s) -0.63 3.43 0.00; H(l) 0.67 -3.27 2.27; H(l) -2.02 -2.89 2.19; N(l) -3.82 2.03 1.21"}}, "doubts": ["Some of these results are doubtful; see the notes after them."], "notes_on_the_results": {"doubts": ["On PET-MAD 51 of 64 starts of MoO2Cl2* on the clean face broke up, so it may split as it lands. Its state is only the lowest that stayed whole."]}, "run_times": ["a search for a fragment's layers with the learned potential PET-MAD (100 atoms): 1,037 s on 16 vCPUs (AMD EPYC).", "anneals by molecular dynamics, and relaxations with a learned potential, and not DFT (88 atoms): 86 s on one shared H100.", "relaxations with a learned potential, and not DFT (88 atoms): 1 s on one shared H100.", "rev-vdW-DF2 relaxation of a slab in our DFT code, 5 runs (88 atoms): 40 to 75 s each on 16 vCPUs (AMD EPYC).", "rev-vdW-DF2 single point on a slab in our DFT code, with a search for lower electronic states, 4 runs (88 to 93 atoms): 22 to 665 s each on 16 vCPUs (AMD EPYC, Intel Xeon).", "a search for a fragment's poses with the learned potential PET-MAD (69 atoms): 303 s on 16 vCPUs (AMD EPYC).", "a search for a step's saddles with the learned potential PET-MAD, 3 runs (69 to 93 atoms): 516 to 2,708 s each on 16 vCPUs (AMD EPYC).", "a search for a fragment's poses among spectators with the learned potential PET-MAD (93 atoms): 759 s on 16 vCPUs (AMD EPYC).", "rev-vdW-DF2 search for a saddle and its ends in our DFT code, with the learned potential PET-MAD choosing the steps (93 atoms): 3,080 s on 16 vCPUs (AMD EPYC).", "r²SCAN+rVV10 single point on a slab in our DFT code, with a search for lower electronic states, 2 runs (88 to 93 atoms): 134 to 328 s each on 16 vCPUs (AMD EPYC).", "optB88-vdW single point on a slab in our DFT code, with a search for lower electronic states, 2 runs (88 to 93 atoms): 40 to 249 s each on 16 vCPUs (AMD EPYC).", "RPBE single point on a slab in our DFT code, with a search for lower electronic states, 2 runs (88 to 93 atoms): 44 to 317 s each on 16 vCPUs (AMD EPYC).", "rev-vdW-DF2 force constants of an adsorbate by finite differences in our DFT code (93 atoms): 972 s on 16 vCPUs (AMD EPYC)."]}